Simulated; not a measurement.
{"formula": "Cu2GeS3", "space_group": "P31m", "property": "phonon spectrum", "method": {"name": "harmonic phonons by finite displacements in r²SCAN", "program": "Our DFT code for the forces and phonopy 4.13 for the interpolation, with our own scripts for the force constants and sums", "known_error": "In our tests of r²SCAN, 11 of 136 crystals with a measured structure had an imaginary mode, and in 7 crystals whose lowest mode was at 20i to 73i cm⁻¹, VASP's lay within 9 cm⁻¹ of it."}, "notes": ["The electrons are smeared by 0.15 eV, which weakens any anomaly that comes from the Fermi surface.", "The zone's boundary is listed only where a wave doubles the cell.", "The k-points can move a metal's low modes far: in our tests a denser mesh raised one by half in one metal, and made a large imaginary one real in another.", "A negative frequency is an imaginary one.", "Wavevectors q are in the reciprocal axes of the conventional cell."], "caution": "Some of these results are doubtful; see the notes after them.", "values": {"has_imaginary_modes": null, "highest_frequency_cm-1": 381, "optical_frequencies_at_gamma_cm-1": [44, 55, 55, 84, 84, 88, 88, 102, 102, 102, 129, 138, 138, 142, 155, 177, 218, 230, 230, 241, 241, 261, 261, 281, 281, 295, 295, 296, 327, 342, 342, 361, 374], "frequencies_at_zone_boundary_cm-1": {"M": [43, 51, 56, 64, 65, 69, 72, 82, 82, 96, 100, 102, 109, 110, 130, 146, 149, 171, 186, 191, 224, 230, 247, 250, 263, 273, 276, 280, 296, 297, 297, 324, 337, 341, 372, 375], "A": [44, 44, 52, 52, 72, 73, 73, 86, 86, 87, 104, 104, 113, 138, 144, 149, 149, 174, 181, 225, 228, 228, 242, 242, 263, 269, 269, 284, 284, 298, 298, 320, 342, 342, 367, 378], "L": [50, 63, 67, 69, 75, 76, 82, 84, 86, 90, 92, 95, 123, 128, 134, 146, 148, 173, 198, 200, 225, 229, 241, 246, 263, 277, 279, 284, 285, 289, 298, 324, 335, 341, 375, 381]}, "dispersion_cm-1": {"(ζ, 0, 0)": {"ζ = 0": [0, 0, 0, 44, 55, 55, 84, 84, 88, 88, 102, 102, 103, 129, 138, 138, 142, 155, 177, 218, 230, 230, 241, 241, 261, 261, 281, 281, 295, 295, 296, 327, 342, 342, 361, 374], "ζ = 5/24*": [-22, 23, 34, 54, 64, 71, 79, 82, 83, 86, 96, 103, 108, 120, 135, 143, 152, 156, 175, 209, 229, 238, 241, 245, 261, 262, 281, 283, 293, 295, 297, 326, 341, 342, 364, 374], "ζ = 1/4*": [-19, 28, 37, 59, 68, 73, 77, 80, 83, 87, 94, 103, 109, 118, 134, 143, 153, 160, 174, 206, 229, 239, 240, 246, 261, 263, 281, 283, 293, 296, 297, 325, 340, 341, 366, 375], "ζ = 1/2": [43, 51, 56, 64, 65, 69, 72, 82, 82, 96, 100, 102, 109, 110, 130, 146, 149, 171, 186, 191, 224, 230, 247, 250, 263, 273, 276, 280, 296, 297, 297, 324, 337, 341, 372, 375]}, "(ζ, ζ, 0)": {"ζ = 0": [0, 0, 0, 44, 55, 55, 84, 84, 88, 88, 102, 102, 103, 129, 138, 138, 142, 155, 177, 218, 230, 230, 241, 241, 261, 261, 281, 281, 295, 295, 296, 327, 342, 342, 361, 374], "ζ = 1/8*": [-29, 25, 40, 55, 64, 72, 80, 80, 84, 85, 96, 103, 108, 119, 135, 143, 152, 157, 174, 209, 230, 237, 242, 244, 261, 262, 282, 283, 293, 296, 297, 326, 341, 341, 365, 374], "ζ = 1/3*": [47, 47, 57, 62, 62, 72, 72, 75, 88, 99, 99, 102, 114, 114, 139, 149, 149, 171, 190, 190, 229, 229, 242, 245, 264, 272, 272, 282, 294, 294, 301, 325, 338, 338, 374, 374], "ζ = 1/2": [43, 51, 56, 64, 65, 69, 72, 82, 82, 96, 100, 102, 109, 110, 130, 146, 149, 171, 186, 191, 224, 230, 247, 250, 263, 273, 276, 280, 296, 297, 297, 324, 337, 341, 372, 375]}, "(0, 0, ζ)": {"ζ = 0": [0, 0, 0, 44, 55, 55, 84, 84, 88, 88, 102, 102, 103, 129, 138, 138, 142, 155, 177, 218, 230, 230, 241, 241, 261, 261, 281, 281, 295, 295, 296, 327, 342, 342, 361, 374], "ζ = 1/4*": [28, 28, 55, 55, 75, 75, 79, 79, 87, 87, 88, 103, 103, 140, 142, 144, 144, 159, 179, 219, 229, 229, 241, 241, 265, 265, 283, 283, 284, 296, 296, 320, 342, 342, 371, 372], "ζ = 1/2": [44, 44, 52, 52, 72, 73, 73, 86, 86, 87, 104, 104, 113, 138, 144, 149, 149, 174, 181, 225, 228, 228, 242, 242, 263, 269, 269, 284, 284, 298, 298, 320, 342, 342, 367, 378]}}, "density_of_states": {"bin_width_cm-1": 20, "percent_of_modes": [0, 1, 5, 12, 12, 5, 5, 6, 4, 3, 2, 6, 5, 7, 12, 0, 6, 3, 5, 0], "percent_imaginary": 0.2}, "mean_frequency_cm-1": null, "zero_point_energy_meV_per_atom": null, "vibrational_entropy_J_per_K_mol_atoms": null, "isochoric_heat_capacity_J_per_K_mol_atoms": null}, "structure": {"cell": {"a": 6.454, "c": 6.15}, "sites": [["Cu", "1a", 0, 0, 0], ["Cu", "3c", 0.3291, 0, 0.4751], ["Ge", "2b", "1/3", "2/3", 0.0037], ["S", "1a", 0, 0, 0.3648], ["S", "2b", "1/3", "2/3", 0.3609], ["S", "3c", 0.3343, 0, 0.8456]], "relaxed_in": "r²SCAN", "starting_structure": "a calculated one from the Open Quantum Materials Database"}, "ground_state": {"method": "r²SCAN", "program": "our DFT code", "energy_above_hull_meV_per_atom": 114, "magnetic_order": "none"}, "notes_on_the_results": {"notes": ["The force constants are from frozen waves at 4 distinct wavevectors, on a superlattice that is at least 12 Å across. One more wave was calculated, where the interpolation was imaginary.", "It isn't settled whether any mode is imaginary. The lowest calculated mode is 8i cm⁻¹ at q = (1/6, 1/6, 0). That mode's stiffness is within the calculation's noise of zero. It has 51% of its kinetic energy on S, 28% on Ge and 21% on Cu, and moves the atoms mostly perpendicular to c. S moves furthest.", "The sums over the modes don't count as values, since they need every mode to be real, which is in doubt. With every imaginary mode, which is 0.2% of all, taken as a real one of the same size, the sums over the zone give a mean frequency of 188 cm⁻¹, a zero-point energy of 35.0 meV per atom, and at 298 K an entropy of 33.1 and a heat capacity of 22.9 J/(K·mol of atoms). The lowest gap in the spectrum runs from 250 to 261 cm⁻¹.", "The dispersion's lines are in the reciprocal axes of the conventional cell, and run from Γ up to the wave that doubles the primitive cell. A point with * is interpolated, which is least sure for the lowest branches, and can make a real mode imaginary. A mode with * that lies below the lowest calculated one may be the interpolation's own error. Here the interpolation may well make the lowest modes too soft.", "The remaining notes are on the crystal's structure and ground state.", "Another structure of this formula, one from the Materials Project in space group Cc, lies 105 meV per atom below the crystal."]}, "run_times": {"this_property": ["Our DFT code, r²SCAN single point, 86 runs: from 12 s (12 atoms, 288 k-points) to 4.3 min (72 atoms, 48 k-points) on 16 vCPUs, summing to 1.9 h.", "phonopy, phonon spectrum and thermal properties from given force constants (12 atoms): 2 s on 4 vCPUs (Intel Xeon).", "phonopy, phonon density of states from given force constants (12 atoms): 2 s on 4 vCPUs (Intel Xeon).", "phonopy, phonon dispersion from given force constants (12 atoms): 1 s on 4 vCPUs (Intel Xeon).", "Together these used 30 vCPU-hours."]}}